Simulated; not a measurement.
{"formula": "Ba2AlCrTe5", "space_group": "Cmc2_1", "property": "electric field gradients and quadrupole couplings", "method": {"name": "r²SCAN+rVV10", "program": "dft", "known_error": "In our tests on 74 crystals, none a known magnet or with a U, 83 quadrupole couplings lay typically 10% from the measured ones, but small ones can be far off, and in four salts with nearly degenerate d orbitals Fe's Mössbauer splittings were mostly 1.6 to 3 times too large."}, "notes": ["The gradients are for atoms at rest. Vzz is the tensor's principal value of largest size. A coupling is the size of eQVzz/h, for the isotope's tabulated quadrupole moment Q (Stone, IAEA, INDC(NDS)-0833, 2021). A site's number counts its element's sites in the structure's order.", "Spin–orbit coupling is left out, which can move the gradients at and beside Te. In our tests it moved some heavy elements' by next to nothing, and Bi's in Bi₂Se₃ by over half.", "The gradients are those of the magnetic state, whose order, uneven filling of the orbitals or slight distortion can give a site a gradient or an asymmetry that the structure's symmetry forbids. Where it makes a site's atoms differ, the largest is given. An NQR line leaves out the hyperfine field of that order, which would split it.", "The remaining notes are on the crystal's structure and ground state.", "Without a U, the gap in r²SCAN+rVV10 of a compound with moments on an open d shell can be several times too narrow.", "With spin–orbit coupling a gap in r²SCAN+rVV10 is usually too narrow, so it needn't be nearer the real one than the gap without.", "r²SCAN+rVV10 can choose the wrong magnetic order, or give one to a crystal that really has none."], "caution": "Some of these results are doubtful; see the notes after them.", "values": {"sites": {"Ba1": {"Vzz_1e21_V_per_m2": -8.64, "asymmetry": 0.73, "isotope": "137Ba", "quadrupole_coupling_size_MHz": 49.3, "highest_NQR_line_MHz": 26.8}, "Ba2": {"Vzz_1e21_V_per_m2": 3.94, "asymmetry": 0.78, "isotope": "137Ba", "quadrupole_coupling_size_MHz": 22.5, "highest_NQR_line_MHz": 12.3}, "Al": {"Vzz_1e21_V_per_m2": -1.32, "asymmetry": 0.42, "Vzz_axis": "towards a neighbouring Te", "isotope": "27Al", "quadrupole_coupling_size_MHz": 4.67, "highest_NQR_line_MHz": 1.36}, "Cr": {"Vzz_1e21_V_per_m2": -0.56, "asymmetry": 0.95, "isotope": "53Cr", "quadrupole_coupling_size_MHz": 2.04, "highest_NQR_line_MHz": 1.16}, "Te1": {"Vzz_1e21_V_per_m2": 19.3, "asymmetry": 0.05}, "Te2": {"Vzz_1e21_V_per_m2": -28.2, "asymmetry": 0.34}, "Te3": {"Vzz_1e21_V_per_m2": -3.38, "asymmetry": 0.0}, "Te4": {"Vzz_1e21_V_per_m2": 26.6, "asymmetry": 0.4}, "Te5": {"Vzz_1e21_V_per_m2": 26.5, "asymmetry": 0.26}}}, "structure": {"cell": {"a": 4.355, "b": 20.108, "c": 13.718}, "sites": [["Ba", "4a", 0, 0.1204, 0], ["Ba", "4a", 0, 0.1308, 0.3752], ["Al", "4a", 0, 0.4325, 0.2508], ["Cr", "4a", 0, 0.2059, 0.6625], ["Te", "4a", 0, 0.0595, 0.6389], ["Te", "4a", 0, 0.2885, 0.0334], ["Te", "4a", 0, 0.3057, 0.3002], ["Te", "4a", 0, 0.3426, 0.6842], ["Te", "4a", 0, 0.4996, 0.4086]], "relaxed_in": "r²SCAN+rVV10", "starting_structure": "a calculated one from the Alexandria database"}, "ground_state": {"method": "r²SCAN+rVV10", "program": "dft", "energy_above_hull_meV_per_atom": 55, "magnetic_order": "antiferromagnetic", "kind_of_order_is_decided_in_this_method": false}, "notes_on_the_results": {"notes": ["By Löwdin's projections, Al's p orbital along the axis of Vzz holds 0.64 electrons, and the two across it 0.61 each on average. These counts move charge from anions to cations, so they compare only between sites with like neighbours, and to about 0.03 electron. In our tests an imbalance of under 0.2 electron followed the gradient poorly.", "Where the asymmetry is near 1, Vzz's sign and axis say little.", "The remaining notes are on the crystal's structure and ground state.", "The magnetic order is undecided, since the lowest states are too close to rank with confidence.", "The ground state's band edges weren't searched for again with spin–orbit coupling, so its gap with that may be too wide."]}, "run_times": {"this_property": ["r²SCAN+rVV10 single point with electric field gradients (36 atoms, 40 k-points, spin-polarised): 3.4 min on 16 vCPUs (AMD EPYC).", "r²SCAN+rVV10 single point (36 atoms, 40 k-points, spin-polarised): 5.7 min on 16 vCPUs (AMD EPYC).", "Together these used 2.4 vCPU-hours."]}}